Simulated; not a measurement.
{"formula": "PrB2C2", "space_group": "P4/mbm", "property": "phonon-limited electrical resistivity", "method": {"name": "Harmonic phonons and their coupling to the electrons by linear response in r²SCAN, without spin–orbit coupling, and then the Boltzmann equation, whose result our own script scales to the converged plasma energy", "program": "our DFT code", "known_error": "In our tests it gave 0.35 to 1.6 times the measured resistivities of 37 compounds, and typically 0.85 times, but no crystal in those tests has 4f moments."}, "notes": ["The mesh of phonons stands for a supercell 12 Å wide. The electrons' smearing of 0.4 eV, with which the phonons were calculated, can hide a weak charge-density wave. For the sums over the Fermi surface, the phonons and their coupling were interpolated onto a much denser mesh.", "The resistivity that is given without an axis is the inverse of the conductivity's mean over directions, the mean free path is a mean too, and the plasma energy a root mean square.", "The 4f moments of Pr, which would scatter the carriers too, are left out.", "In our tests on 20 superconductors, λ in r²SCAN was typically 1.5 times the value inferred from experiment.", "The remaining notes are on the crystal's structure and ground state.", "Pr is calculated as trivalent, with its 4f electrons held in the core, so their moment and levels are left out. Its PAW file is pslibrary's, regenerated with an added f projector that was set by agreement with VASP."], "caution": "Some of these results are doubtful; see the notes after them.", "values": {"resistivity_300K_microohm_cm": 16, "resistivity_by_axis_300K_microohm_cm": {"a": 15, "c": 18}, "resistivity_rise_300K_percent_per_K": 0.48, "resistivity_77K_microohm_cm": 1.4, "resistivity_of_8nm_wire_along_best_of_three_axes_300K_microohm_cm": 33, "current_weighted_mean_free_path_300K_nm": 11, "drude_lifetime_300K_fs": 12, "electronic_thermal_conductivity_by_wiedemann_franz_300K_W_per_m_K": 47, "plasma_energy_eV": 5.1, "plasma_energy_by_axis_eV": {"a": 5.2, "c": 4.8}, "root_mean_square_fermi_speed_1e6_m_per_s": 0.78, "states_of_both_spins_at_fermi_level_per_eV_per_atom": 0.19, "electron_phonon_coupling_lambda": 0.43, "transport_electron_phonon_coupling": 0.46, "phonon_energy_below_which_half_of_the_transport_coupling_lies_meV": 36, "phonon_energy_below_which_half_of_the_resistivity_at_77K_lies_meV": 16}, "structure": {"cell": {"a": 5.39, "c": 3.897}, "sites": [["Pr", "2a", 0, 0, 0], ["B", "4h", 0.138, 0.638, 0.5], ["C", "4h", 0.3393, 0.8393, 0.5]], "relaxed_in": "r²SCAN", "starting_structure": "a measured one from the Crystallography Open Database"}, "ground_state": {"method": "r²SCAN", "program": "our DFT code", "energy_above_hull_meV_per_atom": 0, "magnetic_order_without_4f_moments": "none"}, "notes_on_the_results": {"notes": ["In μΩ cm, the resistivity is 1207 times the transport coupling, λ_tr, over the square of the plasma energy in eV, times 0.75 for how fully 300 K excites the phonons, and times 0.97 for the rest: the current favours the states that scatter least, and the bands change within kT of the Fermi level. The rise with temperature and the value at 77 K are by Ziman's formula, which at 77 K lay 10 to 80% above the full Boltzmann equation in our tests.", "The wire is a square one along a, the best of three directions at right angles, whose walls scatter every electron diffusely. Wires in other directions may differ: in our two tests on cubic metals, they gave up to 7% more in NiAl, and about twice as much in ReO₃.", "The mean free path isn't scaled to the converged plasma energy, and its convergence with the mesh for the Fermi surface wasn't checked. With an eighth of the points on the mesh for the Fermi surface, the resistivity comes out within 1%, and the wire's differs by under 1%. The full mesh's density of states is within 3% of the converged one. The phonons' own mesh wasn't refined. The phonons were calculated directly at none of the wavevectors that would double the primitive cell, so an instability there could be missed."]}, "run_times": {"this_property": ["Our DFT code, r²SCAN single point, 2 runs (10 atoms): 6 s (72 k-points) and 11 s (784 k-points) on 4 vCPUs (AMD EPYC).", "Our DFT code, r²SCAN relaxation (10 atoms, 320 k-points, 3 steps): 10 s on 4 vCPUs (AMD EPYC).", "Our DFT code, r²SCAN DFPT electron–phonon coupling with its ground state, Boltzmann resistivity and Eliashberg equations (10 atoms, 9×9×9 k-mesh, 3×3×3 q-mesh, 22×22×22 fine k- and q-mesh): 7.6 min on 60 vCPUs (Intel Xeon).", "Together these used 7.6 vCPU-hours."]}}